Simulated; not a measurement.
{"reaction": "BeEt2 → BeEt + Et", "what": "Loss of Et from diethylberyllium as a radical, in the gas", "ligands": {"Et": "ethyl"}, "about": "Each species is calculated as one uncharged molecule in vacuum, in its lowest form found, whatever its form in a real solid, liquid or vapour. Molecules are chosen to fill series, and some have never been made.", "series": ["Loss of Et from MEt2 as a radical, in the gas", "Loss of X from BeX2 as a radical, in the gas"], "method": {"program": "The DFT code, in Gaussian basis sets, with all electrons and scalar relativity (X2C).", "structures": "Shapes, conformers and spins were searched with the learned potential OrbMol-v2. The lowest few of each spin were then relaxed in PBE0-D3(BJ), which also gave the harmonic vibrations. That used x2c-TZVPPall on C and H, and the energies' basis on other atoms.", "energies": "Single points on those structures, each with a search for lower electronic states, in x2c-TZVPPall (quadruple zeta from K on) with added diffuse functions, and with no counterpoise correction. Open shells are unrestricted, and so is a singlet where that lowers it. Each species has the spin that is lowest in ωB97M-V, which is the main method. ωB97M(2) is a double hybrid.", "CCSD(T)": "On restricted Hartree–Fock orbitals, in x2c-TZVPPall, plus MP2's change on going to x2c-QZVPPall with added diffuse functions. Hf to Hg instead have cc-pwCVTZ-PP and cc-pwCVQZ-PP, with core potentials. The valence is correlated, with any shells just under it, and the rest is frozen. It isn't extrapolated to a complete basis.", "thermal_terms": "An ideal gas at 1 bar, of rigid rotors with PBE0-D3(BJ)'s unscaled harmonic vibrations. The entropy of modes under about 100 cm⁻¹ is damped by Grimme's formula. Only one conformer counts, so entropies and free energies of floppy molecules are rough. All the methods share these terms, and the spin–orbit shift.", "charges_and_bond_orders": "Intrinsic charges and spin populations come from the DFT code's own form of intrinsic atomic orbitals, and bond orders are Wiberg–Mayer indices in similar orbitals.", "spin_orbit_coupling": "Only degenerate radicals' first-order lowering is counted, from their PBE0 orbitals, or for a free atom from the DFT code's built-in PBE atom."}, "check_against_measurements": "This reaction counts as unchecked, as the check had too few cases like it. On 36 measured main-group bond enthalpies (nearly all to H, halogens or alkyls, and none of them to Ga or In), ωB97M-V is off by a mean of 10 kJ/mol (3.1%), and passes the marks that were set beforehand.", "check_of_the_search": "Of 139 random reactions that were searched again, with 2.5 times the effort and other random starts, 0 of 263 species and 2 of 32 saddles came out over 4 kJ/mol lower. The largest fall in a barrier was 41 kJ/mol (13%). The reaction enthalpies moved by a mean of 0.1 kJ/mol (0.04%). That leaves out 1 whose repeat hadn't ended.", "products_less_reactants": {"enthalpy_at_298_K_kJ_per_mol": {"ωB97M-V": 373.4, "PBE0-D3(BJ)": 343.6, "r²SCAN-D4": 326.8, "ωB97M(2)": 360.0, "CCSD(T)": 359.6}, "agreement": "The 5 values agree on its sign. They span 47 kJ/mol, or 12% of ωB97M-V's.", "its_parts_kJ_per_mol": {"ωB97M-V electronic energy": 387.1, "spin–orbit shift": 0.0, "PBE0-D3(BJ) zero-point energy": -17.0, "heating to 298 K": 3.3}, "PBE0-D3(BJ)_entropy_at_298_K_J_per_mol_K": 174, "ωB97M-V_Gibbs_energy_at_1_bar_kJ_per_mol": {"298 K": 321, "500 K": 284, "700 K": 247}, "D3(BJ)_dispersion's_part_of_PBE0's_value_kJ_per_mol": 4.3}, "the_broken_bond_in_PBE0-D3(BJ)": {"ligand": "Et", "distances_Å": {"Be–C": 1.688}, "bond_order": 0.51, "relaxed_force_constant_N_per_m": 256, "ligand's_intrinsic_charge_e": -0.69, "ligand's_Bader_charge_e": -0.84, "electronic_energy_to_part_the_unrelaxed_fragments_kJ_per_mol": 398, "their_relaxation_afterwards_kJ_per_mol": {"the rest": 0, "the ligand": -42}}, "ceilings_on_the_rate": {"method": "A rough ceiling, as no path was searched: the equilibrium constant, times the rate at which the two products would rejoin if every collision of hard spheres 5 Å across did so, and at most kT/h. A barrier to rejoining, a change of spin or the need to line up makes the real rate lower, perhaps by powers of ten. It's the forward rate alone, in the high-pressure limit, so a small molecule at a reactor's pressure can be far slower, and a surface far faster. The rates aren't checked against measurements, and an error of 10 kJ/mol changes one 8-fold at 300 °C. The methods share their entropies, whose error can be tenfold too, and isn't in the spread.", "200 °C": {"log10_of_the_rate_per_s": {"ωB97M-V": -22.0, "PBE0-D3(BJ)": -18.7, "r²SCAN-D4": -16.8, "ωB97M(2)": -20.5, "CCSD(T)": -20.4}, "spread_across_methods_in_powers_of_ten": 5.1, "in_ωB97M-V": {"set_by": "the products' parting", "ΔH_kJ_per_mol": 373, "log10_of_the_prefactor_of_exp(−ΔH/RT)_per_s": 19.2}}, "300 °C": {"log10_of_the_rate_per_s": {"ωB97M-V": -14.7, "PBE0-D3(BJ)": -12.0, "r²SCAN-D4": -10.5, "ωB97M(2)": -13.5, "CCSD(T)": -13.5}, "spread_across_methods_in_powers_of_ten": 4.2, "in_ωB97M-V": {"set_by": "the products' parting", "ΔH_kJ_per_mol": 372, "log10_of_the_prefactor_of_exp(−ΔH/RT)_per_s": 19.2}}, "400 °C": {"log10_of_the_rate_per_s": {"ωB97M-V": -9.7, "PBE0-D3(BJ)": -7.4, "r²SCAN-D4": -6.1, "ωB97M(2)": -8.6, "CCSD(T)": -8.6}, "spread_across_methods_in_powers_of_ten": 3.6, "in_ωB97M-V": {"set_by": "the products' parting", "ΔH_kJ_per_mol": 372, "log10_of_the_prefactor_of_exp(−ΔH/RT)_per_s": 19.2}}}, "species": [{"species": "BeEt2", "name": "diethylberyllium", "formula": "C4H10Be", "spin": "singlet", "starts_relaxed": {"by the learned potential": 32, "by DFT, until clearly higher": 2}, "in_PBE0-D3(BJ)": {"bonds_to_the_centre": [{"ligand": "Et", "count": 2, "distances_Å": {"Be–C": 1.688}, "bond_order": 0.51, "relaxed_force_constant_N_per_m": 256, "ligand's_intrinsic_charge_e": -0.69}], "angles_degrees": {"C–Be–C": [179]}, "centre's_charge_e": {"intrinsic": 1.39, "Bader": 1.69}, "dipole_moment_D": 0.23, "highest_filled_level_eV": -7.34, "orbital_gap_eV": 7.0, "zero_point_energy_kJ_per_mol": 341.6, "entropy_at_298_K_J_per_mol_K": 355, "strongest_harmonic_infrared_bands_[cm⁻¹,km/mol]": [[674, 73], [1086, 81], [1272, 74], [3031, 88], [3101, 77]], "atoms_Å": "Be 0.000 0.000 0.000; C -1.496 -1.827 1.352; C -1.137 -0.343 1.200; H -1.912 -2.239 0.429; H -2.235 -1.998 2.140; H -0.620 -2.432 1.600; H -0.767 0.042 2.159; H -2.050 0.234 1.004; C 1.603 -0.931 -1.991; C 1.140 0.304 -1.207; H 2.064 -1.675 -1.337; H 0.770 -1.426 -2.495; H 2.340 -0.683 -2.761; H 2.012 0.799 -0.759; H 0.731 1.047 -1.905"}}, {"species": "BeEt", "name": "ethylberyllium", "formula": "C2H5Be", "spin": "doublet", "⟨S²⟩_in_ωB97M-V": 0.751, "starts_relaxed": {"by the learned potential": 16, "by DFT, until clearly higher": 3}, "in_PBE0-D3(BJ)": {"bonds_to_the_centre": [{"ligand": "Et", "count": 1, "distances_Å": {"Be–C": 1.695}, "bond_order": 0.51, "relaxed_force_constant_N_per_m": 239, "ligand's_intrinsic_charge_e": -0.8}], "centre's_charge_e": {"intrinsic": 0.8, "Bader": 0.85}, "centre's_intrinsic_spin_population": 0.79, "dipole_moment_D": 0.39, "highest_filled_level_eV": -5.4, "orbital_gap_eV": 3.83, "zero_point_energy_kJ_per_mol": 168.7, "entropy_at_298_K_J_per_mol_K": 274, "strongest_harmonic_infrared_bands_[cm⁻¹,km/mol]": [[804, 18], [3003, 17], [3036, 48], [3097, 25], [3108, 32]], "atoms_Å": "Be 0.000 0.000 0.000; C -1.220 1.425 -1.997; C 0.065 0.738 -1.524; H -2.053 0.722 -2.065; H -1.529 2.219 -1.313; H -1.102 1.880 -2.984; H 0.892 1.461 -1.508; H 0.371 -0.026 -2.252"}}, {"species": "Et", "name": "ethyl radical", "formula": "C2H5", "smiles": "[CH2]C", "spin": "doublet", "⟨S²⟩_in_ωB97M-V": 0.753}], "run_times": ["search over shapes, conformers and spins, with the learned potential OrbMol-v2, 3 runs (7 to 15 atoms): 13 to 70 s each on 4 vCPUs (AMD EPYC, Intel Xeon).", "PBE0-D3(BJ) relaxations and vibrations, in the DFT code, 3 runs (7 to 15 atoms): 20 to 59 s each on 4 vCPUs (AMD EPYC).", "single points in four functionals, with PBE0's charges and bond orders, in the DFT code, 3 runs (7 to 15 atoms): 19 to 50 s each on 4 vCPUs (AMD EPYC).", "CCSD(T) in a triple-zeta basis, and MP2 in a quadruple-zeta one, in the DFT code (15 atoms): 51 s on 16 vCPUs (AMD EPYC).", "CCSD(T) in a triple-zeta basis, and MP2 in a quadruple-zeta one, in the DFT code (8 atoms): 19 s on 8 vCPUs (AMD EPYC).", "CCSD(T) in a triple-zeta basis, and MP2 in a quadruple-zeta one, in the DFT code (7 atoms): 9 s on 4 vCPUs (AMD EPYC).", "PBE0-D3(BJ) single points of the two unrelaxed fragments, in the DFT code (8 atoms): 4 s on 4 vCPUs (AMD EPYC)."]}